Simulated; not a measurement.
{"formula": "MnPd12Zn3", "space_group": "P4/mmm", "property": "relaxed structure and formation energy", "method": {"name": "r²SCAN", "program": "dft", "known_error": "On magnetic metals in our tests, it missed measured formation enthalpies by 0.08 eV per atom and volumes by 2% on average. Its competing phases and elements may have used any of our builds. Put on one zero, their energies agreed within 0.13 meV per atom in nine of ten, but about one magnetic run in fifty ended in another state."}, "notes": ["A learned potential took the relaxation's first steps, and DFT finished it. No distortion of lower symmetry was looked for, except any that an order of spins or orbitals brings, so the crystal may be unstable against one.", "The hull is built from a list of measured and predicted phases of these elements, in the same method. Most of those were relaxed by a learned potential and then loosely by DFT, which in a few left the potential's cell as it was.", "In our tests the cohesive energies of 22 transition metals missed by 0.4 eV per atom on average, and a compound carries its elements' errors in proportion.", "The states at the Fermi level are averaged over about 0.1 eV.", "A label such as Pd1 counts that element's sites, in the structure's order.", "The formation energy is relative to antiferromagnetic δ-Mn (lower in r²SCAN than its usual form), fcc Pd (ferromagnetic in r²SCAN, unlike the real metal; the moments lower that metal by about 10 meV per Pd atom) and hcp Zn.", "Our list of phases has no other structure of this formula, so none was compared.", "r²SCAN can give a metal moments that are too large, or that the real one lacks, and can choose the wrong order."], "structure": {"cell": {"a": 3.869, "c": 15.601}, "sites": [["Mn", "1a", 0, 0, 0], ["Pd", "1c", 0.5, 0.5, 0], ["Pd", "1d", 0.5, 0.5, 0.5], ["Pd", "2h", 0.5, 0.5, 0.2502], ["Pd", "4i", 0, 0.5, 0.1262], ["Pd", "4i", 0, 0.5, 0.3754], ["Zn", "1b", 0, 0, 0.5], ["Zn", "2g", 0, 0, 0.252]], "relaxed_in": "r²SCAN", "before_relaxation": {"source": "a calculated one from the Alexandria database", "space_group": "P4/mmm", "cell": {"a": 3.911, "c": 15.691}, "sites": [["Mn", "1a", 0, 0, 0], ["Pd", "1c", 0.5, 0.5, 0], ["Pd", "1d", 0.5, 0.5, 0.5], ["Pd", "2h", 0.5, 0.5, 0.2492], ["Pd", "4i", 0, 0.5, 0.1249], ["Pd", "4i", 0, 0.5, 0.3751], ["Zn", "1b", 0, 0, 0.5], ["Zn", "2g", 0, 0, 0.2515]]}}, "values": {"formation_energy_eV_per_atom": -0.329, "energy_above_hull_meV_per_atom": 39, "cohesive_energy_eV_per_atom": 3.88, "band_gap_eV": 0.0, "states_at_fermi_level_per_eV_per_atom": 0.98, "unenhanced_sommerfeld_coefficient_mJ_per_K2_per_mol_of_atoms": 2.3, "density_g_per_cm3": 10.87, "volume_Å3_per_atom": 14.59, "magnetic_order": "ferromagnetic", "kind_of_order_is_decided_in_this_method": true, "net_moment_μB_per_formula_unit": 5.24, "dimensions_of_bonding": 3, "is_polar": false, "nearest_neighbours_Å": {"Pd–Zn": 2.73, "Mn–Pd": 2.74, "Pd–Pd": 2.74}, "neighbours": {"Mn": "12 Pd (4 at 2.74 and 8 at 2.76 Å) [cuboctahedron]", "Pd1": "4 Mn at 2.74 Å and 8 Pd at 2.76 Å [cuboctahedron]", "Pd2, Pd3 and Pd5": "4 Zn at 2.73 to 2.74 Å and 8 Pd at 2.74 to 2.75 Å [cuboctahedron]", "Pd4": "8 Pd (6 at 2.74 and 2 at 2.76 Å), 2 Zn at 2.76 Å and 2 Mn at 2.76 Å [cuboctahedron]", "Zn1 and Zn2": "12 Pd at 2.73 to 2.76 Å [cuboctahedron]"}, "shortest_distances_of_other_pairs_Å": {"Mn–Mn": 3.87, "Zn–Zn": 3.87, "Mn–Zn": 3.93}, "lowest_mixture_of_other_formulas": [{"formula": "Pd2Zn", "space_group": "Pnma", "share_of_atoms": 0.562, "formation_energy_eV_per_atom": -0.48, "structure_is_from": "the Materials Project"}, {"formula": "MnPd7", "space_group": "Fm-3m", "share_of_atoms": 0.25, "formation_energy_eV_per_atom": -0.198, "structure_is_from": "OQMD"}, {"formula": "MnPd5", "space_group": "Cmmm", "share_of_atoms": 0.188, "formation_energy_eV_per_atom": -0.261, "structure_is_by_analogy": true}], "energy_above_that_mixture_meV_per_atom": 39}, "run_times": {"relaxation_and_ground_state": ["The learned potential PET-OMat, first guess at the structure, which DFT may not use (16 atoms): 11 s on 4 vCPUs (AMD EPYC).", "r²SCAN single point, 3 runs (16 atoms, spin-polarised): from 22 s (32 k-points) to 2.8 min (196 k-points, light settings) on 4 vCPUs (Intel Xeon), summing to 4.1 min.", "r²SCAN single point, 10 runs (spin-polarised): from 25 s (32 atoms, 100 k-points, light settings) to 4.1 min (32 atoms, 576 k-points) on 16 vCPUs (Intel Xeon), summing to 14 min.", "r²SCAN relaxation, 2 runs (16 atoms, spin-polarised, 4 steps): 11 s (196 k-points) and 50 s (864 k-points) on 16 vCPUs (AMD EPYC).", "r²SCAN single point with band energies (16 atoms, 1,152 k-points, bands at 111 k-points, spin-polarised): 39 s on 16 vCPUs (AMD EPYC).", "Together these used 4.5 vCPU-hours."]}}